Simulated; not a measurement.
{"molecule": "In(O)H", "what": "The cross section and rate for the ionisation of hydridooxoindium by electrons, with its polarisability, in the gas", "formula": "HInO", "about": "Each species is calculated as one molecule in vacuum, in its lowest form found. Molecules are chosen to fill series, and some have never been made.", "series": ["The ions of M(O)H, in the gas", "The ions of In(O)X, in the gas"], "method": {"structure": "The lowest form found of the neutral, a singlet, from starts that the learned potential OrbMol-v2 proposed. It was relaxed in ωB97X-D3(BJ), in PySCF.", "cross_section": "The binary-encounter-Bethe (BEB) model of Kim and Rudd (Phys. Rev. A 50, 3954), a formula with no fitted constant, on the binding and kinetic energies of Hartree–Fock orbitals from PySCF 2.15.1. Those are in def2-TZVP. The level with the largest share (100%) of the orbital that ωB97X-D3(BJ)'s ion lacks is moved to ωB97M-V's vertical ionisation energy, as is any that lies above that, and the others keep Hartree–Fock's energies, which are often too deep. The rates depend strongly on those levels, so they're rougher than the peak. It's the total over all the ions that a collision gives, but leaves out excitation followed by autoionisation. Orbitals of like energies are listed together. Atoms beyond Ne have that basis uncontracted, and SBKJC core potentials, after Huo and Kim (Chem. Phys. Lett. 319, 576). Ionisation from those cores is left out.", "on_G₀W₀'s_levels": "The same sum, on ωB97X-D3(BJ)'s orbitals in that basis, with their binding energies from PySCF's G₀W₀ (density-fitted, by analytic continuation), and with no level moved. Each estimates a band of the photoelectron spectrum, without spin–orbit coupling, though beyond about 20 eV a real band often breaks up into satellites. Levels that DFT puts deeper than 40 eV only keep DFT's energies, and are marked so. A level's make-up is Löwdin's, in the free atoms' orbitals.", "dipole_and_polarisability": "ωB97M-V without its VV10 term, in PySCF, with all electrons in x2c-TZVPPall and diffuse functions. The polarisability is the electronic part alone, from the dipole in small static fields."}, "checks_against_measurements": ["On 13 measured peak cross sections of main-group molecules (etchants, CO2 and halides of Si, Ga, Ge and Sn), BEB on Hartree–Fock's levels is off by a mean of 1.54 Å² (20.6%), and it misses the limits that were set beforehand (20% in values, 50% in their differences, and 85% of those with the right sign). Its mean signed error is -9.8%, and its largest is 3.71 Å². Its differences between related molecules are 38% off, and 10 of the 11 that are clearly not zero have the right sign. On those 13, BEB on G₀W₀'s levels is off by 22.7%, and misses the limits too. On 7 more (alcohols, oxides of nitrogen and C2H2), which are too few to judge, the two are off by 12.5% and 20.6%, or 16.1% and 19.5% with a rough value for SiMe4.", "The rates, and the cross sections away from the peak, aren't checked.", "On 240 measured photoelectron bands up to 20 eV, of 50 small closed-shell molecules with no metal (matched in order), G₀W₀ is off by a mean of 0.24 eV (1.6%) and at most 1.0 eV, which passes the limit of 3% that was set beforehand. On 58 measured first bands of closed shells, many with heavy atoms, G₀W₀ is off by a mean of 0.15 eV (1.3%) and at most 0.5 eV, which passes the limit of 3% that was set beforehand. Radicals' aren't checked.", "On 16 measured polarisabilities (of hydrides, halides, three metallocenes and OsO4), ωB97M-V is off by a mean of 0.31 Å³ (3.6%), which passes the limit of 6% that was set beforehand, as do its trends. It had no case like this one, so this counts as unchecked."], "vertical_ionisation_energy_eV": {"ωB97M-V": 9.12, "PBE0-D3(BJ)": 9.11, "r²SCAN-D4": 9.27, "B2GP-PLYP-D3(BJ)": 9.44, "CCSD(T)": 9.45}, "Hartree–Fock_orbitals_[binding_eV,kinetic_eV,electrons]": [[10.5, 54.9, 4, "moved to the ionisation energy"], [11.2, 50.2, 2], [14.8, 20.6, 2], [27.2, 111.6, 2], [28.6, 122.8, 8], [32.3, 83.0, 2], [98.1, 89.6, 6], [145.4, 59.8, 2], [557.1, 794.8, 2]], "BEB_cross_section_Å²": {"10 eV": 0.199, "12 eV": 0.736, "15 eV": 1.61, "20 eV": 3.01, "30 eV": 4.68, "50 eV": 6.3, "70 eV": 6.73, "100 eV": 6.68, "200 eV": 5.6, "500 eV": 3.5, "1000 eV": 2.19}, "its_peak": {"eV": 80, "Å²": 6.77}, "BEB_rate_coefficient_for_Maxwellian_electrons_m³_per_s": {"kT = 2 eV": {"value": 3.4e-16, "with_the_methods'_highest_and_lowest_ionisation_energies": [2.8e-16, 3.4e-16]}, "kT = 3 eV": {"value": 2.2e-15, "with_the_methods'_highest_and_lowest_ionisation_energies": [1.9e-15, 2.2e-15]}, "kT = 5 eV": {"value": 1.2e-14, "with_the_methods'_highest_and_lowest_ionisation_energies": [1.1e-14, 1.2e-14]}, "kT = 10 eV": {"value": 5.2e-14, "with_the_methods'_highest_and_lowest_ionisation_energies": [4.9e-14, 5.2e-14]}}, "on_G₀W₀'s_levels": {"G₀W₀_levels_[binding_eV,kinetic_eV,electrons,make-up]": [[9.4, 55.6, 4, "86% O 2p"], [10.7, 52.1, 2, "70% O 2p"], [14.4, 22.0, 2, "42% In 5s, 42% H 1s"], [23.6, 109.2, 2, "62% In 4d, 29% O 2s"], [25.6, 121.4, 8, "100% In 4d"], [27.6, 85.3, 2, "56% O 2s, 33% In 4d"], [85.9, 89.9, 6, "100% In 4p", "DFT's"], [129.0, 60.5, 2, "99% In 4s", "DFT's"], [521.2, 794.0, 2, "100% O 1s", "DFT's"]], "BEB_cross_section_Å²": {"10 eV": 0.131, "12 eV": 0.678, "15 eV": 1.56, "20 eV": 2.95, "30 eV": 4.75, "50 eV": 6.5, "70 eV": 6.97, "100 eV": 6.95, "200 eV": 5.87, "500 eV": 3.68, "1000 eV": 2.31}, "its_peak": {"eV": 81, "Å²": 7.02}, "BEB_rate_coefficient_for_Maxwellian_electrons_m³_per_s": {"kT = 2 eV": 3e-16, "kT = 3 eV": 2.1e-15, "kT = 5 eV": 1.1e-14, "kT = 10 eV": 5.2e-14}, "agreement": "Its first level, at 9.37 eV, is 3% above ωB97M-V's vertical ionisation energy. Its peak is 4% above that on Hartree–Fock's levels, and its rate at kT = 3 eV is 6% below theirs."}, "in_ωB97M-V": {"dipole_moment_D": 5.21, "mean_polarisability_Å³": 5.91}, "atoms_in_ωB97X-D3(BJ)_Å": "In 0.000 0.000 0.000; O -1.491 0.483 0.913; H 1.362 -0.440 -0.834", "run_times": ["ωB97X-D3(BJ) relaxations of a neutral species, with its vibrations, and its single points in four functionals and with spin–orbit coupling, and its ions at that structure, its Hartree–Fock orbitals and its dipole in small fields, in PySCF (3 atoms): 170 s on 4 vCPUs (AMD EPYC).", "ωB97X-D3(BJ) single points of a neutral and its cation, with the neutral's Hartree–Fock orbitals and G0W0 levels, in PySCF (3 atoms): 9 s on 4 vCPUs (AMD EPYC)."]}